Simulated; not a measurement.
{"formula": "Sr2Fe2Ge2N", "space_group": "C2/m", "property": "magnetic ground state among collinear orders", "method": {"name": "r²SCAN", "program": "dft", "known_error": "On metals of V to Ni other than oxides and halides in our tests, it told rightly whether a magnet has a net moment or is an antiferromagnet in 82 of 96, made strong magnets' net moments 14% too large on average, and gave moments to 13 of 22 that have no magnetic order. Its competing phases and elements may have used any of our builds. Put on one zero, their energies agreed within 0.13 meV per atom in nine of ten, but about one magnetic run in fifty ended in another state."}, "notes": ["The moments are spins alone, and a site's is that within a sphere whose radius is about 0.4 of its atom's shortest bond.", "Plain r²SCAN's moments in the antiferromagnetic metals that we tested were about right where the measured ones are large, but 1 to 2 μB too high where those are about 2 μB or less. Plain r²SCAN also gives moments, small or large, to many metals that have no magnetic order."], "caution": "Some of these results are doubtful; see the notes after them.", "values": {"magnetic_order": "antiferromagnetic", "kind_of_order_is_decided_in_this_method": true, "net_moment_μB_per_formula_unit": 0.0, "site_moments_μB": {"Fe": [2.49, -2.49]}, "list_of_orders": [{"order": "the ground state's order (spins opposed in all of the Fe–Fe pairs at 3.14 Å, all at 3.63 Å and none at 5.76 Å)", "energy_meV_per_magnetic_atom": -344}, {"order": "spins opposed in all of the Fe–Fe pairs at 3.14 Å, all at 3.63 Å and all at 5.76 Å", "energy_meV_per_magnetic_atom": -304}, {"order": "spins opposed in none of the Fe–Fe pairs at 3.14 Å, all at 3.63 Å and all at 5.76 Å", "energy_meV_per_magnetic_atom": -222}, {"order": "spins opposed in none of the Fe–Fe pairs at 3.14 Å, all at 3.63 Å and none at 5.76 Å", "energy_meV_per_magnetic_atom": -202}, {"order": "parallel spins", "energy_meV_per_magnetic_atom": 0}]}, "structure": {"cell": {"a": 11.387, "b": 4.14, "c": 7.294, "beta": 127.18}, "sites": [["Sr", "4i", 0.4434, 0, 0.7068], ["Fe", "4i", 0.1846, 0, 0.0787], ["Ge", "4i", 0.177, 0, 0.7368], ["N", "2a", 0, 0, 0]], "relaxed_in": "r²SCAN", "starting_structure": "a calculated one, made by putting other elements into a structure from the Materials Project or the Crystallography Open Database and relaxing it with the learned potential PET-OMat"}, "ground_state": {"method": "r²SCAN", "program": "dft", "energy_above_hull_meV_per_atom": 0}, "notes_on_the_results": {"notes": ["By their coarse meshes of k-points, the list's energies can be several meV off.", "Spins are opposed in all of the Fe–Fe pairs at 3.14 Å and in all at 3.63 Å. The spins form (001) layers 0.9 to 4.9 Å apart, two up and two down. The pairs that N bridges at over 140° are Fe–N–Fe at 3.63 Å (180°), all opposed.", "This is the lowest state found from 28 collinear starts. The list's distances and energies, per Fe, are from rougher runs with fewer k-points, on one structure close to the final one. With the two compared states relaxed and with the full k-points, this state lies 313 meV per Fe below parallel spins. The list leaves out further states, from −77 up.", "Parallel spins gain 93 meV per Fe over the state without moments, to which they first led, when they are relaxed from the opposed order's symmetrised structure and larger moments. That shifts atoms by up to 0.11 Å, and the gain includes any tilts or other moves that come with it. The comparison of the orders is with that state."]}}